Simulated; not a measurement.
{"formula": "PrFeGe3", "space_group": "I4mm", "property": "surface energy and work function", "of": {"face": "(1 0 1)", "terminations": ["Pr, with Ge at 0.96 Å beneath it as cut", "Ge, with Ge at 0.72 Å and Fe at 1.64 Å beneath it as cut"]}, "method": {"name": "r²SCAN on a slab", "program": "our DFT code", "known_error": "In our r²SCAN tests on four faces of Fe and Ni, work functions were 0.25 to 1.0 eV too low, and Fe's mean surface energy matched measurement; other magnets' are untested."}, "notes": ["The slab was started in the crystal's magnetic order, and no other was tried at the face.", "The surface stress is rough: in our test on one face of a metal, it went from 0.8 to 1.9 N/m with the mesh and the thickness.", "The moments are sizes, for each element's outermost atoms, however deep those lie. Each is within a sphere whose radius is about 0.4 of its atom's shortest bond, so a change in that bond at the face changes the value by that alone.", "The cut breaks 25.4 Pr–Ge (3.15 to 3.36 Å), 8.5 Pr–Fe (3.52 Å), 4.2 Fe–Ge (2.35 Å) and 4.2 Ge–Ge (2.82 Å) bonds per nm², for the two new faces together.", "The slab's two sides differ, so its energy and stress are their means, and any pair of numbers is in the order of the terminations.", "The slab is bare and stoichiometric. A learned potential (PET-OMat) chose its cut and starting positions, from which r²SCAN relaxed it, with its middle held. A reconstruction may have been missed, and no other thickness was tried.", "The remaining notes are on the crystal's structure and ground state.", "Pr is calculated as trivalent, with its 4f electrons held in the core, so their moment and levels are left out. Its PAW file is pslibrary's, regenerated with an added f projector that was set by agreement with VASP.", "r²SCAN puts the magnetic metals Cr, Fe and Co too low in energy beside many of their compounds, so one that has been made can seem unstable, most of all where that element is among its competing phases.", "r²SCAN can give a metal moments that are too large, or that the real one lacks, and can choose the wrong order."], "caution": "The crystal's structure or ground state is in some doubt; see the notes after the results.", "values": {"mean_surface_energy_J_per_m2": 1.14, "work_function_eV": [2.55, 4.84], "mean_tensile_surface_stress_averaged_over_directions_N_per_m": 1.1, "outer_atoms_move_out_from_slab_middle_A": [{"Pr": -0.31}, {"Ge": -0.01}], "moment_within_spheres_of_topmost_atoms_μB": [{"Fe": 2.21}, {"Fe": 2.06}], "their_moment_within_spheres_in_the_crystal_μB": [{"Fe": 1.55}, {"Fe": 1.55}]}, "structure": {"cell": {"a": 4.368, "c": 9.894}, "sites": [["Pr", "2a", 0, 0, 0], ["Fe", "2a", 0, 0, 0.3301], ["Ge", "2a", 0, 0, 0.5616], ["Ge", "4b", 0, 0.5, 0.2413]], "relaxed_in": "r²SCAN", "starting_structure": "a calculated one from the Materials Project", "slab": {"atoms": 15, "thickness_A": 12.0, "surface_cell": {"a": 4.37, "b": 5.83, "gamma": 112.0}}}, "ground_state": {"method": "r²SCAN", "program": "our DFT code", "energy_above_hull_meV_per_atom": 56, "magnetic_order_without_4f_moments": "ferromagnetic"}, "notes_on_the_results": {"notes": ["Another cut of this face gives 1.14 J/m², as the mean of its two sides.", "The remaining notes are on the crystal's structure and ground state.", "Learned potentials relaxed some other structures of this formula and put them higher, and DFT didn't calculate them, so one may still be lower."]}, "run_times": {"this_property": ["The learned potential PET-OMat, first guess at the structure, which DFT may not use (5 atoms): 8 s on 4 vCPUs (Intel Xeon).", "The learned potential PET-OMat, screening and relaxations of candidate slabs, 4 runs (at most 96 atoms): from 28 s (1 face) to 2.3 min (12 faces) on 16 vCPUs, summing to 4.1 min.", "Our DFT code, r²SCAN relaxation in a fixed cell, 5 runs (spin-polarised, cell with vacuum): from 36 s (15 atoms, 81 k-points, 5 steps) to 3.7 min (30 atoms, 35 k-points, 7 steps) on 16 vCPUs (AMD EPYC), summing to 9.4 min.", "Our DFT code, r²SCAN single point, 7 runs (spin-polarised): from 36 s (15 atoms, 169 k-points, cell with vacuum) to 4.3 min (30 atoms, 70 k-points, cell with vacuum) on 16 vCPUs (AMD EPYC), summing to 13 min.", "Our DFT code, r²SCAN single point (5 atoms, 2,100 k-points, spin-polarised): 2.2 min on 4 vCPUs (AMD EPYC).", "Our DFT code, r²SCAN single point (5 atoms, 2,366 k-points, spin-polarised): 2.7 min on 4 vCPUs (Intel Xeon 6975P-C).", "Our DFT code, r²SCAN single point (10 atoms, 1,190 k-points, spin-polarised): 9 s on one H100 GPU.", "Together these used 7.5 vCPU-hours and 9 s of an H100.", "These runs were for 5 cuts of its faces together."]}}